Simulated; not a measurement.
{"formula": "MgCd3Cl8", "space_group": "R-3m", "property": "orbital make-up of the electronic states", "method": {"name": "r²SCAN+rVV10, with Löwdin's projections of the states", "program": "our DFT code", "known_error": "In our tests on 61 crystals, our DFT code and VASP agreed within 0.05 eV on a centre and 1 point on a share nine times in ten, but another choice of orbitals often changes a share by 10 to 60% of itself, and typically moves a centre by 0.1 eV, or by 0.3 for an early metal's d and 0.7 for a metal's p."}, "notes": ["Our DFT code projects the states on free atoms' orbitals, made orthogonal by Löwdin's method, and our own script averages over energy, so counts and shares are approximate.", "A shell's centre is the mean energy of the middle 80% of its filled states, over all its element's atoms, and its marks are the means around their 10% and 90% points. Its count includes its share of the bonds, so a formally empty shell has one too.", "In our tests against measurement (in arXiv:1505.05245 and arXiv:2007.11150), r²SCAN put the d states of Zn and Cd 1.6 to 3.2 eV too high.", "Energies are from the valence-band top, and states are counted down to −17 eV. A shell may have gaps between its marks, so its centre is a mean and needn't be a level. Weight in a distant band can pull a mark far out, and the centre too.", "The shares of the highest filled and the lowest empty state are means over any states that are degenerate with them. Those within 0.3 eV can differ, since a flatter band nearby can outweigh that state.", "The remaining notes are on the crystal's structure and ground state.", "The gap of a halide in r²SCAN+rVV10 is typically 25 to 35% too narrow, by our tests."], "caution": "Some of these results are doubtful; see the notes after them.", "values": {"filled_shells": {"Cd 4d": {"electrons_per_atom": 10.0, "centre_eV": -6.43, "lower_mark_eV": -6.7, "upper_mark_eV": -5.8}, "Cl 3p": {"electrons_per_atom": 5.7, "centre_eV": -1.47, "lower_mark_eV": -3.2, "upper_mark_eV": -0.2}}, "shares_within_0.3_eV_of_the_valence_band_top_percent": {"Cl 3p": 94, "Cd 4d": 5, "the rest": 1}, "shares_within_0.3_eV_of_the_conduction_band_bottom_percent": {"Cl 3p": 19, "the rest": 81}, "shares_of_the_highest_filled_state_percent": {"Cl 3p": 94, "Cd 4d": 6}, "shares_of_the_lowest_empty_state_percent": {"Cl 3p": 16, "the rest": 84}}, "structure": {"cell": {"a": 7.57, "c": 17.491}, "sites": [["Mg", "3a", 0, 0, 0], ["Cd", "9e", 0.5, 0, 0], ["Cl", "6c", 0, 0, 0.251], ["Cl", "18h", 0.16, 0.84, 0.0807]], "relaxed_in": "r²SCAN+rVV10", "starting_structure": "a calculated one from the Alexandria database"}, "ground_state": {"method": "r²SCAN+rVV10", "program": "our DFT code", "energy_above_hull_meV_per_atom": 7, "magnetic_order": "none"}, "notes_on_the_results": {"notes": ["The rest of the states lies in shells that aren't named, such as most elements' outer s, or in no orbital, as between the atoms. At the conduction-band bottom it is so large that the named shells are a poor description. Most metals' empty p shells aren't projected on, so their neighbours' counts and shares take in part of that weight.", "The remaining notes are on the crystal's structure and ground state.", "The crystal's relaxation began in space group C2/m with 12 atoms in the primitive cell, and ended within 0.03 Å of the higher symmetry of space group R-3m."]}, "run_times": {"this_property": ["Our DFT code, r²SCAN+rVV10 single point with density of states (12 atoms, 4×4×4 k-mesh, 9×9×9 k-mesh for the density of states): 26 s on 16 vCPUs (Intel Xeon)."]}}